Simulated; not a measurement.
{"formula": "Ge2OF2", "space_group": "C2/m", "property": "quasiparticle band gap", "method": {"name": "G₀W₀ from r²SCAN, without phonons or spin–orbit coupling, but for the values that name the coupling", "program": "dft", "known_error": "In our tests on 25 oxides such as SnO₂, CaO and LaAlO₃, G₀W₀ from r²SCAN missed 12 measured band gaps by 0.4 eV on average, either way, and lay 0.3 above 13 edges of absorption."}, "notes": ["For the gap with spin–orbit coupling, each band edge is moved as the coupling moves it in r²SCAN.", "Excitons absorb light below this gap: by some tens of meV in a covalent semiconductor, by up to several tenths of an eV in an oxide, and by 1 to 4 eV where molecular ions or separate groups, such as NO₂⁻ or VO₄³⁻, hold them.", "The DFT code gives the quasiparticle levels, and our own scripts extrapolate them in plane waves and k-points and interpolate them onto a denser mesh of k-points.", "Coordinates of k are in the reciprocal axes of the conventional cell."], "values": {"band_gap_eV": 5.38, "gap_type": "indirect", "valence_top_at": "near k = (0.21, 0, −0.23)", "conduction_bottom_at": "near k = (0, 0.75, 0.5)", "least_direct_gap_eV": 5.57, "least_direct_gap_at": "near k = (0.02, 0.35, 0.06)", "numerical_error_eV": 0.08, "quasiparticle_weight_at_valence_top": 0.79, "quasiparticle_weight_at_conduction_bottom": 0.82, "gap_between_the_same_states_in_r²SCAN_eV": 3.54, "gap_between_the_same_states_with_bare_exchange_eV": 10.5, "band_gap_with_spin_orbit_eV": 5.37, "least_direct_gap_with_spin_orbit_eV": 5.57}, "structure": {"cell": {"a": 8.697, "b": 7.783, "c": 4.743, "beta": 100.43}, "sites": [["Ge", "4g", 0, 0.1899, 0], ["Ge", "4i", 0.2772, 0, 0.5178], ["O", "4i", 0.1092, 0, 0.2015], ["F", "8j", 0.1729, 0.1713, 0.7011]], "relaxed_in": "r²SCAN+rVV10", "starting_structure": "a calculated one from the Alexandria database"}, "ground_state": {"method": "r²SCAN+rVV10", "program": "dft", "energy_above_hull_meV_per_atom": 71, "band_gap_eV": 3.5, "magnetic_order": "none"}, "notes_on_the_results": {"notes": ["G₀W₀ starts from r²SCAN without rVV10, whose gap on this structure is 3.54 eV.", "On 32 k-points, with the screening and the empty bands cut off at 100 eV, G₀W₀'s gap is an unconverged 5.04 eV. Extrapolating the mesh, from 16 and 32 points, changes that by −0.01 eV. Extrapolating the basis, by runs with harder PAW files and cutoffs of up to 260 eV on a coarser mesh, and by a remainder that is fitted to higher cutoffs in small cells, changes it by +0.34 eV. An edge lies between the mesh's points, where the correction is interpolated. The numerical error is about ±0.08 eV, mostly from the basis.", "Spin–orbit coupling changes r²SCAN's gap by under 0.02 eV."]}, "run_times": {"this_property": ["G₀W₀@r²SCAN quasiparticle energies with their ground state, 6 runs (10 atoms): from 15 s (3 k-points, 406 bands, 100 eV screening cutoff) to 82 s (3 k-points, 1,551 bands, 260 eV screening cutoff) on 4 vCPUs (Intel Xeon), summing to 3.7 min.", "r²SCAN+rVV10 single point with band energies, 2 runs (10 atoms, 60 k-points): 10 s (bands at 5 k-points) and 16 s (bands at 11 k-points) on 4 vCPUs (Intel Xeon).", "r²SCAN single point, 2 runs (10 atoms): 8 s (60 k-points) and 15 s (256 k-points) on 4 vCPUs (AMD EPYC).", "r²SCAN single point with band energies, 3 runs (10 atoms, 60 k-points): from 13 s (bands at 65 k-points) to 20 s (bands at 130 k-points) on 4 vCPUs (AMD EPYC), summing to 48 s.", "r²SCAN+SOC single point with band energies (10 atoms, 60 k-points, with a search for the band edges over many further k-points): 10 s on 16 vCPUs (Intel Xeon).", "r²SCAN single point with band energies (10 atoms, 60 k-points, bands at 5 k-points): 9 s on 4 vCPUs (Intel Xeon).", "Together these used 25 vCPU-minutes."]}}